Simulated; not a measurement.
{"formula": "Ca2GaIrO6", "space_group": "P2_1/c", "property": "magnetic ordering temperature, exchange couplings and magnons", "method": {"name": "r²SCAN fit to collinear orders' energies, with a classical Monte Carlo", "program": "The DFT code and UppASD 6.0.2", "known_error": "On insulators in our tests, it came within a quarter of the measured ordering temperature for 8 of 17, and was mostly too high."}, "notes": ["These values belong to the calculated collinear order, which may well not be the real one, and another order would have others.", "The couplings are from the energies of collinear orders, with the relaxed crystal held. 21 runs were made, in cells of up to 40 atoms. The k-meshes have 45 to 90 points.", "The model leaves out anisotropy, which can hold a collinear order against a small gain.", "The Curie–Weiss temperature is much rougher than an ordering temperature, and can have the wrong sign where couplings compete.", "A coupling's neighbours are the number of such pairs that an atom of its first site has, on average.", "With the same couplings, quantum spins S would have mean-field and Curie–Weiss temperatures (S + 1)/S times as large as these classical ones.", "The values leave out spin–orbit coupling.", "The remaining notes are on the crystal's structure and ground state.", "The magnetic orders were compared without spin–orbit coupling, which is strong on Ir, and can change which is lowest.", "r²SCAN can choose the wrong magnetic order, or give one to a crystal that really has none."], "caution": "Some of these results are doubtful; see the notes after them.", "structure": {"cell": {"a": 5.357, "b": 5.471, "c": 9.36, "beta": 125.3}, "sites": [["Ca", "4e", 0.2593, 0.0529, 0.7476], ["Ga", "2a", 0, 0, 0], ["Ir", "2d", 0.5, 0, 0.5], ["O", "4e", 0.1578, 0.0234, 0.247], ["O", "4e", 0.2498, 0.7072, 0.0489], ["O", "4e", 0.3481, 0.21, 0.0431]], "relaxed_in": "r²SCAN", "starting_structure": "a calculated one from the Alexandria database"}, "values": {"neel_temperature_K": null, "mean_field_temperature_K": null, "curie_weiss_temperature_K": -59, "model_keeps_the_order": false, "magnon_bandwidth_meV": null, "mean_spins_with_what_they_induce_μB": {"Ir": 2.0}, "chief_couplings": [{"pair": "Ir–Ir", "distance_Å": 5.36, "neighbours": 2, "spins": "parallel", "J_meV": 0.5}, {"pair": "Ir–Ir", "distance_Å": 5.4, "neighbours": 4, "spins": "half opposed", "J_meV": -1.5}, {"pair": "Ir–Ir", "distance_Å": 5.42, "neighbours": 4, "spins": "half opposed", "J_meV": 2.0}, {"pair": "Ir–Ir", "distance_Å": 5.47, "neighbours": 2, "spins": "opposed", "J_meV": -8.1}, {"pair": "Ir–Ir", "distance_Å": 7.64, "neighbours": 2, "spins": "parallel", "J_meV": -0.6}, {"pair": "Ir–Ir", "distance_Å": 7.66, "neighbours": 2, "spins": "opposed", "J_meV": -0.46}]}, "ground_state": {"method": "r²SCAN", "program": "dft", "energy_above_hull_meV_per_atom": 29, "magnetic_order": "antiferromagnetic"}, "notes_on_the_results": {"notes": ["They are fitted to E = −Σ J e·e over pairs of unit vectors, so a positive J favours parallel spins. There are 7 couplings, out to 9.3 Å, which take in those of longer bonds. Of the couplings, 1 is too small to tell from none, and taken as none. The fit has no separate term for 2 bonds within that reach, the shortest at 7.66 Å, so their couplings are either missing or taken in by others. The fit misses the energies by 0.16 meV per spin, where those energies span 24 meV per spin. One of the orders lies 1.4 meV per spin below the calculated order.", "All of one atom's couplings add up to: Ir +17.0 meV. In such a sum each counts as positive where it favours this order. In the model, parallel spins lie 16 meV per spin above this order, with the structure held.", "Cooled in UppASD, the model ends in a spiral or canted state, 1.2 meV per spin below this order. That gain is 12.4% of the cooled state's energy. In that state the Ir–Ir pairs at 5.42 Å that are opposed in this order have a mean cosine of 0.00, and the Ir–Ir pairs at 5.42 Å that are parallel in this order have a mean cosine of 0.00.", "In a classical Monte Carlo (UppASD) the cooled state orders at 34 K, against 75 K in mean field. Since that state isn't the collinear order that was calculated, neither of its temperatures is given as a value.", "The remaining notes are on the crystal's structure and ground state.", "The ground state's band edges weren't searched for again with spin–orbit coupling, so its gap with that may be too wide.", "Without a U, the gap in r²SCAN of a compound with moments on an open d shell can be several times too narrow.", "By the formula's charges, its Ir has four 5d electrons, and in an octahedron spin–orbit coupling usually leaves such an ion with no moment (J = 0). So the real crystal may well have no moments on Ir, and no order of them. In our tests K₂OsBr₆ and Ba₂YIrO₆ kept their moments even with the coupling, though both are really non-magnetic (Warzanowski et al., doi:10.1103/PhysRevB.108.125120, 2023; and Hammerath et al., arXiv:1707.06027, 2017)."]}, "run_times": {"this_property": ["r²SCAN single point, 21 runs (spin-polarised): from 13 s (40 atoms, 45 k-points) to 37 s (40 atoms, 50 k-points) on 16 vCPUs (AMD EPYC), summing to 8.2 min.", "UppASD, classical Heisenberg Monte Carlo temperature scan with the model's ground state (4 spins and 32 couplings per cell, supercells of some thousands of spins): 20 s on 16 vCPUs (Intel Xeon).", "Together these used 2.3 vCPU-hours."]}}